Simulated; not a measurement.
{"material": "amorphous SiO₂/largely crystalline HfO₂ with an oxide layer of 75% Ce and 25% Sr", "family": "dipole layers between amorphous silica and largely crystalline hafnia", "design": {"dopant": "Sr", "codopant": "Ce", "share": 75}, "added_cations_1e14_per_cm2": {"Ce": 5.44, "Sr": 1.81}, "method": "Learned potentials made this structure. NEP89 quenched the two films, and PET-MAD relaxed them, and then, with every mass set to 25 u, melted the middle of the stack at 5000 K, held it at 3200 K for 4.5 ps, cooled it to 1400 K in 9 ps and then to 100 K, and relaxed it. r²SCAN at 500 eV (PAW, Γ point, dipole correction) then relaxed it for up to 12 steps, towards 0.12 eV/Å. Atoms tagged 0 stayed where the potentials put them, and those tagged 2 moved as one body. The undoped stacks' and crystalline oxides' values were calculated beforehand in the DFT code, with the same PAW files. A threshold shift is the vacuum step of a blank, which is the same stack with a layer of HfO₂, less this stack's.", "check_against_measurements": "This method missed its check: for six elements, differences between mean shifts were 0.32 V off, where 0.25 was allowed and predicting no change gives 0.44. That supports a large change's direction, and not its size. The other quantities are unchecked. No measured shift was compared for Ce. Measured with Sr alone, in other stacks: the most negative of five caps of unknown dose (Kirsch et al., Applied Physics Letters, 2008), whose shifts were 0.25 to 0.6 V in size (Sivasubramani et al., VLSI Symposium 2007).", "limits": "There is no silicon channel, gate metal or fixed charge, and the layer was put at the interface by hand. The potentials have no explicit long-range electrostatics. PET-MAD's energies favour large dipoles more than r²SCAN's do, so it probably exaggerates differences between layers. The slab's free faces can set its gap. The melt's height is fixed by an assumed volume for each oxide, which the added thickness mostly repeats.", "note": "This is one small glass. Its step scatters from glass to glass by 0.6 to 1.2 V, depending on the layer, so only the mean of many is a prediction. A state's shares are as the DFT code divides it among the atoms, and another division would give other shares.", "zero_of_the_shifts": "The blank only adds HfO₂ to HfO₂, which should shift nothing, yet its vacuum step lies 0.26 ± 0.05 V from that of the stack with no layer, for an unknown cause. So the zero of these shifts is unsure by about that much, and those from the blank were mostly more negative than the measured ones.", "threshold_shift_of_all_cells_V": {"mean": -0.599, "standard_error": 0.063, "cells": 122, "mean_from_the_stack_with_no_layer": -0.347}, "r2SCAN": {"vacuum_step_hafnia_less_silica_eV": 0.079, "slab_gap_eV": 0.515, "highest_filled_state_shares": {"Si": 0.0, "O": 0.93, "Hf": 0.04, "Sr": 0.0, "Ce": 0.02}, "lowest_empty_state_shares": {"Si": 0.0, "O": 0.04, "Hf": 0.0, "Sr": 0.0, "Ce": 0.96}, "threshold_shift_V": -1.992, "largest_force_left_eV_per_angstrom": 0.118, "dopants": {"Ce": {"effective_coordination_number": 4.75, "oxygen_bond_angstrom": 2.226, "share_of_its_oxygens_on_Si": 0.39, "share_of_its_oxygens_on_Hf": 0.71}, "Sr": {"effective_coordination_number": 6.85, "oxygen_bond_angstrom": 2.622, "share_of_its_oxygens_on_Si": 0.5, "share_of_its_oxygens_on_Hf": 0.62}}, "Si_O_Si_bridges": 40, "oxygens_on_one_Si": 16, "O_O_bonds": 0}, "structure_from_the_learned_potentials": {"cell_angstrom": [10.5, 10.5, 29.0], "elements": "Si Si O O O O Si Si O Si Si Si O O Si O O O O O Si Si Si O Si Si O O Si Si O Si O O O O O Si Si O O O O O O O O O O O Si O Si O O O Si O O O Si O O O O O O O O Si Si O O O O O O O O Hf Hf O Hf Hf O O Hf O O Hf Hf O O O Hf O O O O O O O Hf O O Hf Hf Hf Hf O O Hf Hf O O O Hf Hf O O O O O O Hf O O Hf Hf O O O O Hf O O Hf O O O Hf O Hf O Sr Ce Ce Ce O Ce O O O O O Sr O O O O Ce O Ce O O O", "tags": "0101000101110111110101010110000011101111000110111011010110100001100110101222221122222221122112121212111111122221122122211121221212122111112211111111111111111111111111", "positions_angstrom": [[0.085, 1.847, 6.131], [0.997, 8.012, 9.124], [5.733, 1.923, 8.794], [1.741, 3.583, 11.308], [9.48, 2.924, 5.5], [9.494, 8.159, 6.071], [8.336, 3.964, 6.127], [5.184, 1.302, 16.048], [6.788, 7.422, 5.841], [2.643, 2.33, 10.894], [6.828, 2.187, 9.942], [4.779, 8.87, 16.349], [6.843, 3.628, 5.552], [2.71, 6.603, 11.411], [4.273, 6.934, 11.038], [3.48, 1.88, 12.214], [5.238, 5.637, 10.819], [7.367, 1.883, 13.549], [8.656, 5.58, 6.022], [8.826, 8.659, 10.395], [0.212, 9.227, 6.422], [0.142, 3.774, 11.374], [4.4, 2.756, 8.399], [9.928, 2.634, 12.287], [8.275, 7.118, 6.503], [8.794, 7.273, 9.579], [1.144, 8.873, 10.47], [4.267, 8.167, 5.06], [3.259, 9.254, 5.81], [3.869, 7.798, 8.178], [1.657, 8.867, 5.699], [5.261, 3.991, 5.813], [3.237, 9.5, 13.211], [7.9, 6.242, 10.48], [2.216, 2.397, 14.563], [4.216, 2.88, 5.188], [5.004, 7.762, 12.25], [4.733, 8.964, 13.32], [6.787, 5.199, 11.102], [3.631, 3.007, 9.774], [1.594, 2.156, 5.582], [10.28, 0.24, 5.935], [2.362, 7.375, 8.606], [4.531, 7.826, 9.667], [1.649, 1.169, 10.36], [8.092, 7.309, 8.123], [8.327, 1.666, 9.389], [6.969, 3.734, 10.406], [4.392, 3.754, 13.902], [3.715, 9.208, 7.38], [3.618, 2.328, 13.775], [8.38, 0.103, 12.134], [5.203, 6.975, 5.739], [7.087, 5.274, 12.686], [8.313, 3.641, 7.707], [6.03, 9.932, 13.008], [6.916, 0.722, 12.511], [0.012, 2.103, 7.733], [10.355, 6.857, 9.265], [4.516, 6.73, 7.179], [3.172, 1.799, 5.859], [5.078, 5.465, 5.113], [3.427, 1.845, 7.47], [0.228, 5.304, 12.015], [10.001, 3.613, 9.831], [3.462, 0.288, 5.303], [4.916, 3.97, 7.425], [2.358, 5.83, 13.853], [6.271, 1.311, 11.166], [9.313, 2.744, 8.601], [1.496, 6.276, 12.543], [0.502, 9.185, 8.041], [9.67, 2.181, 15.474], [4.416, 4.262, 22.128], [1.939, 2.507, 23.885], [4.748, 6.012, 23.939], [9.998, 2.505, 23.94], [1.939, 6.01, 23.886], [7.603, 4.21, 18.288], [1.374, 9.162, 17.216], [3.305, 9.509, 22.412], [7.188, 9.511, 23.884], [5.893, 7.758, 23.514], [0.642, 4.254, 23.515], [4.416, 0.76, 22.128], [1.888, 7.76, 21.927], [0.641, 7.756, 23.514], [9.786, 8.712, 17.112], [7.765, 7.487, 15.727], [0.644, 0.755, 23.515], [8.556, 9.508, 22.412], [0.596, 7.598, 12.983], [5.966, 2.056, 19.677], [9.668, 0.756, 22.127], [2.813, 4.29, 19.44], [7.138, 7.756, 21.927], [0.696, 5.103, 15.843], [1.939, 9.507, 23.885], [5.937, 9.966, 19.586], [7.19, 6.011, 23.887], [4.689, 4.227, 18.909], [6.455, 2.333, 16.144], [6.887, 6.196, 17.252], [2.983, 2.598, 20.332], [6.288, 6.137, 19.286], [9.171, 7.889, 19.249], [9.647, 4.556, 19.343], [3.304, 6.011, 22.412], [5.891, 0.758, 23.515], [4.747, 9.508, 23.939], [7.186, 2.507, 23.884], [8.038, 9.489, 16.539], [9.404, 1.218, 13.755], [9.999, 6.006, 23.937], [1.888, 4.258, 21.929], [5.23, 7.687, 17.337], [8.555, 2.505, 22.413], [8.555, 6.006, 22.412], [4.745, 2.512, 23.94], [8.543, 9.538, 20.29], [10.112, 3.192, 17.936], [0.928, 5.427, 19.605], [9.666, 4.254, 22.128], [8.502, 2.691, 20.256], [3.305, 2.511, 22.412], [7.138, 0.758, 21.928], [8.768, 6.145, 20.331], [5.89, 4.26, 23.516], [1.442, 9.22, 13.968], [7.135, 4.26, 21.929], [5.479, 5.401, 16.006], [1.888, 0.761, 21.927], [9.666, 7.757, 22.125], [2.033, 7.422, 19.777], [8.644, 10.033, 14.75], [0.344, 0.003, 12.865], [6.343, 3.979, 19.845], [7.486, 8.2, 18.207], [4.417, 7.76, 22.126], [9.998, 9.506, 23.939], [8.416, 2.771, 16.924], [0.544, 8.625, 19.241], [7.504, 0.804, 19.76], [8.136, 0.792, 17.752], [3.818, 0.734, 19.206], [1.498, 2.054, 16.568], [10.364, 0.013, 10.682], [5.534, 7.995, 19.812], [2.298, 7.206, 17.798], [2.792, 5.737, 15.983], [2.467, 4.09, 17.419], [4.923, 8.329, 14.807], [3.362, 9.447, 16.737], [9.234, 6.144, 17.882], [1.054, 10.421, 15.532], [8.057, 8.155, 12.737], [3.468, 6.079, 20.327], [8.089, 4.653, 15.813], [1.504, 0.572, 18.003], [1.302, 7.834, 15.52], [9.865, 6.536, 15.789], [5.827, 10.219, 16.36], [6.392, 4.144, 14.494], [3.939, 1.666, 16.956], [4.654, 1.251, 14.488], [3.362, 8.948, 20.104]]}, "structure_after_r2SCAN": {"cell_angstrom": [10.5, 10.5, 29.0], "elements": "Si Si O O O O Si Si O Si Si Si O O Si O O O O O Si Si Si O Si Si O O Si Si O Si O O O O O Si Si O O O O O O O O O O O Si O Si O O O Si O O O Si O O O O O O O O Si Si O O O O O O O O Hf Hf O Hf Hf O O Hf O O Hf Hf O O O Hf O O O O O O O Hf O O Hf Hf Hf Hf O O Hf Hf O O O Hf Hf O O O O O O Hf O O Hf Hf O O O O Hf O O Hf O O O Hf O Hf O Sr Ce Ce Ce O Ce O O O O O Sr O O O O Ce O Ce O O O", "tags": "0101000101110111110101010110000011101111000110111011010110100001100110101222221122222221122112121212111111122221122122211121221212122111112211111111111111111111111111", "positions_angstrom": [[0.085, 1.847, 6.131], [0.994, 7.988, 9.104], [5.733, 1.923, 8.794], [1.778, 3.521, 11.326], [9.48, 2.924, 5.5], [9.494, 8.159, 6.071], [8.336, 3.964, 6.127], [5.438, 1.224, 15.902], [6.788, 7.422, 5.841], [2.687, 2.295, 10.855], [6.847, 2.14, 9.932], [5.056, 8.787, 16.231], [6.843, 3.628, 5.552], [2.762, 6.555, 11.315], [4.333, 6.864, 10.97], [3.589, 1.814, 12.113], [5.294, 5.573, 10.722], [7.521, 1.769, 13.49], [8.656, 5.58, 6.022], [8.892, 8.595, 10.374], [0.212, 9.227, 6.422], [0.186, 3.739, 11.336], [4.4, 2.756, 8.399], [9.973, 2.589, 12.222], [8.275, 7.118, 6.503], [8.827, 7.221, 9.553], [1.164, 8.833, 10.455], [4.267, 8.167, 5.06], [3.259, 9.254, 5.81], [3.869, 7.798, 8.178], [1.657, 8.867, 5.699], [5.261, 3.991, 5.813], [3.41, 9.45, 13.156], [7.964, 6.151, 10.413], [2.456, 2.412, 14.481], [4.216, 2.88, 5.188], [5.092, 7.66, 12.173], [4.887, 8.858, 13.24], [6.836, 5.157, 11.062], [3.631, 3.049, 9.753], [1.594, 2.156, 5.582], [10.28, 0.24, 5.935], [2.362, 7.375, 8.606], [4.568, 7.809, 9.638], [1.69, 1.159, 10.278], [8.092, 7.309, 8.123], [8.341, 1.639, 9.352], [7.018, 3.665, 10.432], [4.594, 3.759, 13.689], [3.715, 9.208, 7.38], [3.821, 2.328, 13.645], [8.514, 0.037, 12.036], [5.203, 6.975, 5.739], [7.161, 5.273, 12.635], [8.313, 3.641, 7.707], [6.199, 9.807, 12.945], [7.048, 0.62, 12.449], [0.012, 2.103, 7.733], [10.381, 6.809, 9.205], [4.516, 6.73, 7.179], [3.172, 1.799, 5.859], [5.078, 5.465, 5.113], [3.427, 1.845, 7.47], [0.269, 5.279, 11.937], [10.029, 3.6, 9.808], [3.462, 0.288, 5.303], [4.916, 3.97, 7.425], [2.435, 5.741, 13.727], [6.344, 1.211, 11.137], [9.313, 2.744, 8.601], [1.565, 6.22, 12.457], [0.502, 9.185, 8.041], [9.9, 2.132, 15.331], [4.873, 4.15, 21.948], [2.396, 2.395, 23.706], [5.205, 5.9, 23.76], [10.455, 2.393, 23.761], [2.396, 5.898, 23.707], [7.947, 4.112, 18.162], [1.667, 9.081, 17.086], [3.762, 9.397, 22.233], [7.645, 9.399, 23.705], [6.35, 7.646, 23.335], [1.098, 4.142, 23.336], [4.872, 0.648, 21.949], [2.345, 7.648, 21.747], [1.098, 7.644, 23.334], [10.081, 8.63, 16.988], [8.077, 7.382, 15.546], [1.101, 0.643, 23.336], [9.013, 9.396, 22.233], [0.662, 7.539, 12.923], [6.369, 1.98, 19.567], [10.125, 0.645, 21.948], [3.204, 4.18, 19.293], [7.595, 7.644, 21.748], [0.982, 5.009, 15.818], [2.396, 9.395, 23.706], [6.335, 9.904, 19.322], [7.647, 5.899, 23.707], [5.061, 4.133, 18.702], [6.713, 2.238, 16.057], [7.21, 6.077, 17.109], [3.426, 2.49, 20.156], [6.659, 6.038, 19.137], [9.543, 7.764, 19.07], [10.018, 4.42, 19.194], [3.761, 5.9, 22.233], [6.348, 0.646, 23.335], [5.204, 9.396, 23.76], [7.643, 2.395, 23.705], [8.331, 9.393, 16.449], [9.56, 1.142, 13.679], [10.456, 5.894, 23.758], [2.345, 4.147, 21.75], [5.578, 7.631, 17.207], [9.012, 2.393, 22.234], [9.012, 5.894, 22.233], [5.202, 2.4, 23.761], [8.92, 9.417, 20.092], [10.435, 3.084, 17.747], [1.31, 5.302, 19.421], [10.123, 4.142, 21.949], [8.959, 2.57, 20.073], [3.762, 2.399, 22.233], [7.595, 0.646, 21.749], [9.169, 6.03, 20.151], [6.347, 4.148, 23.336], [1.599, 9.165, 13.855], [7.592, 4.148, 21.75], [5.725, 5.306, 15.909], [2.345, 0.649, 21.748], [10.123, 7.645, 21.946], [2.439, 7.3, 19.615], [8.874, 9.912, 14.625], [0.497, -0.026, 12.738], [6.671, 3.907, 19.716], [7.831, 8.055, 18.039], [4.874, 7.648, 21.946], [10.455, 9.394, 23.76], [8.681, 2.674, 16.812], [0.924, 8.467, 19.072], [7.894, 0.712, 19.619], [8.464, 0.696, 17.582], [4.171, 0.608, 19.043], [1.751, 1.998, 16.492], [10.401, -0.018, 10.618], [5.952, 7.927, 19.673], [2.672, 7.081, 17.614], [3.072, 5.648, 15.864], [2.794, 3.984, 17.279], [5.11, 8.19, 14.702], [3.646, 9.365, 16.628], [9.552, 6.033, 17.695], [1.287, 10.358, 15.41], [8.234, 8.04, 12.773], [3.869, 5.967, 20.15], [8.311, 4.574, 15.677], [1.799, 0.46, 17.889], [1.582, 7.765, 15.38], [10.144, 6.412, 15.61], [6.087, 10.142, 16.167], [6.586, 4.026, 14.408], [4.191, 1.566, 16.81], [4.914, 1.282, 14.334], [3.78, 8.814, 19.906]]}, "run_times": ["melt and quench of 2 cells with the learned potential PET-MAD, 64 runs (166 atoms): 2,033 to 5,588 s each on 4 vCPUs (AMD EPYC, Intel Xeon).", "r²SCAN relaxation, 128 runs (166 atoms): 487 to 14,001 s each on 16 vCPUs (AMD EPYC, Intel Xeon).", "HSE06 single point, 4 runs (166 atoms): 531 to 1,068 s each on 16 vCPUs (AMD EPYC, Intel Xeon)."]}